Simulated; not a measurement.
{"formula": "CuGaSeS", "space_group": "I2_12_12_1", "property": "point defect", "of": {"defect": "Pr on Cu's site"}, "method": {"name": "HSE06 supercell at one k-point, with the atoms held where r²SCAN left them after a search in PBEsol, and corrected for its size, with the 4f electrons of Pr held in the core, as many as Pr³⁺ has", "program": "VASP 6.6.1, with our DFT code for the band gap and the permittivities, and pydefect 0.10.1 for the correction", "known_error": "This sort of defect wasn't checked systematically, but donors' levels deeper than 0.1 eV were 0.3 eV from measured ones on average, and anion vacancies' 0.5 eV; any level at which the 4f shell of Pr gains or loses an electron is missing, and so is any charge that needs one."}, "notes": ["Charges from +2 to 0 were calculated, in a supercell of 48 atoms whose images lie 10.2 Å apart. There, at one mean-value k-point, away from Γ, VASP relaxed eleven defect structures with PBEsol, and then, with r²SCAN, the best at each charge that the defect held. A relaxation stops, often at its first step in the second functional, once it is predicted to gain under 4 meV more in the first or 8 meV in the second, and that gain is counted. One that runs out of steps may have up to 50 meV left. The size correction (after Kumagai and Oba) uses a static permittivity of 10.4 to 11.2 by axis.", "Only the nearest neighbours are listed, so longer bonds may be left out.", "The remaining notes are on the crystal's structure and ground state.", "r²SCAN puts Cu's and Ag's filled d levels too high, so such a compound's gap is typically 0.6 to 1.1 eV too narrow, and can close."], "caution": "Some of these results are doubtful; see the notes after them.", "structure": {"cell": {"a": 5.437, "b": 5.477, "c": 10.821}, "sites": [["Cu", "4c", 0, 0.25, 0.1101], ["Ga", "4c", 0, 0.25, 0.6216], ["Se", "4a", 0.7593, 0, 0.25], ["S", "4b", 0.25, 0.9949, 0]], "relaxed_in": "r²SCAN", "starting_structure": "a calculated one from the Materials Project"}, "values": {"host_band_gap_eV": 1.74, "stable_charges": [2, 0], "further_charges_may_be_stable": true, "transition_levels": [{"charges": "+2/0", "above_valence_band_eV": 1.28, "below_conduction_band_eV": 0.46}]}, "ground_state": {"method": "r²SCAN", "program": "our DFT code", "energy_above_hull_meV_per_atom": 8, "magnetic_order": "none"}, "notes_on_the_results": {"notes": ["VASP then ran HSE06 on three of the defect's structures and on the perfect cell, with the atoms held. Those are the states that were stable in r²SCAN or might become so, and the hybrid hasn't tested any other charge. The valence-band top is the perfect cell's highest level, moved by r²SCAN's step from its k-point to the true top, and the gap of 1.7 eV is HSE06's by our DFT code.", "As the Fermi level rises through the gap, the defect's charge goes from +2 to 0. (+2/0) lies 1.28 eV above the valence-band top and 0.46 eV below the conduction-band bottom. It takes more than one electron at once, but there the charge +1 lies 0.06 eV higher, so near that a negative U isn't shown. No negative state was found to be stable in the gap.", "Counting from the valence-band top, the study from r²SCAN's energies, in the same gap, has (+2/0) at 1.29 eV.", "At a charge of +2, it has 2 S at 2.66 Å, 2 Se at 2.80 to 2.93 Å and 1 Cu at 3.20 Å, where Cu had 2 S at 2.28 Å and 2 Se at 2.42 Å, and lies 0.5 Å off the site. At a charge of 0, it has 2 S at 2.63 to 2.75 Å, 1 Ga at 2.86 Å and 2 Se at 3.00 to 3.08 Å, where Cu had 2 S at 2.28 Å and 2 Se at 2.42 Å, and lies 0.9 Å off the site, and one S atom has moved 1.0 Å away from the defect's site.", "The 4f electrons of Pr are held in the core, so any band edge, level or trapping that they would bring is left out. No run was made at a negative charge, since the search stops where PBEsol shows no level of the defect's own for more electrons, so such a state isn't ruled out."]}, "run_times": {"this_property": ["Our DFT code, r²SCAN single point (8 atoms, 72 k-points): 7 s on 4 vCPUs (Intel Xeon 6975P-C).", "Our DFT code, HSE06 single point with band energies (8 atoms, 5×5×5 k-mesh, bands at 1 k-point): 80 s on 16 vCPUs (AMD EPYC).", "Our DFT code, r²SCAN single point with band energies (8 atoms, 128 k-points, bands at 4 k-points): 19 s on 4 vCPUs (AMD EPYC).", "Our DFT code, r²SCAN DFPT Γ-point phonons, permittivity and Born charges with their ground state (8 atoms, 128 k-points, 10×10×10 k-mesh for the density and further k-points of its own for the field's response): 81 s on 16 vCPUs (AMD EPYC).", "pydefect, finite-size charge corrections, 18 runs: 2 to 3 s each on 4 vCPUs, summing to 42 s.", "Its runs, timed or not, include those on the perfect crystal, and the semilocal search for the defect's structures."]}}